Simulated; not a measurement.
{"formula": "PuAl2", "space_group": "Fd-3m", "property": "relaxed structure and formation energy", "method": {"name": "r²SCAN", "program": "dft", "known_error": "On compounds of Pa to Cm in our tests, with or without rVV10, it missed over 50 measured formation enthalpies by 0.07 to 0.08 eV per atom and 147 volumes by 2.2% on average."}, "notes": ["A learned potential took the relaxation's first steps, and DFT finished it. No distortion of lower symmetry was looked for, except any that an order of spins or orbitals brings, so the crystal may be unstable against one.", "The hull is built from a list of measured and predicted phases of these elements, in the same method. Most of those were relaxed by a learned potential and then loosely by DFT, which in a few left the potential's cell as it was.", "In our tests the cohesive energies of Th to Cm missed by up to 1 eV per atom.", "The density takes Pu's mass number as 244.", "The states at the Fermi level are averaged over about 0.1 eV.", "The formation energy is relative to distorted δ-Pu (not its usual form, antiferromagnetic in r²SCAN, unlike the real metal) and fcc Al.", "A partly filled 5f shell has several states in r²SCAN, and a calculation can end in one that is up to 0.1 eV per atom above the lowest, with another gap and another ranking of the magnetic orders. In our tests, r²SCAN's volumes for metals with moments on plutonium ran from 6% too small to 10% too large.", "The moments on plutonium are the spins alone, without the orbital moment, which opposes the spin and is usually as large or larger. The real moments on plutonium, and their order, may be quite different, and in many such metals they vanish. With five 5f electrons plutonium's real moment is about 1 μB at most, and with six it is zero, so a larger spin here doesn't mean a larger real moment.", "Plutonium has no stable isotope, so this crystal is radioactive.", "DFT can miss strong correlation in the 5f bands of plutonium, so the real states at the Fermi level may be quite different.", "r²SCAN can give a metal moments that are too large, or that the real one lacks, and can choose the wrong order."], "caution": "Some of these results are doubtful; see the notes after them.", "values": {"formation_energy_eV_per_atom": -0.478, "energy_above_hull_meV_per_atom": 0, "cohesive_energy_eV_per_atom": 3.95, "band_gap_eV": 0.0, "states_at_fermi_level_per_eV_per_atom": 0.64, "unenhanced_sommerfeld_coefficient_mJ_per_K2_per_mol_of_atoms": 1.52, "density_g_per_cm3": 8.24, "volume_Å3_per_atom": 20.02, "magnetic_order": "ferromagnetic", "kind_of_order_is_decided_in_this_method": true, "net_moment_μB_per_formula_unit": 5.77, "formation_energy_with_spin_orbit_eV_per_atom": -0.472, "band_gap_with_spin_orbit_eV": 0.0, "states_at_fermi_level_with_spin_orbit_per_eV_per_atom": 1.01, "dimensions_of_bonding": 3, "is_polar": false, "nearest_neighbours_Å": {"Al–Al": 2.77, "Pu–Al": 3.25}, "neighbours": {"Pu": "12 Al at 3.25 Å and 4 Pu at 3.39 Å", "Al": "6 Al at 2.77 Å and 6 Pu at 3.25 Å [icosahedron]"}, "lowest_mixture_of_other_formulas": [{"formula": "PuAl3", "space_group": "R-3m", "share_of_atoms": 0.833, "formation_energy_eV_per_atom": -0.381, "structure_is_from": "the Materials Project"}, {"formula": "Pu3Al", "space_group": "Pm-3m", "share_of_atoms": 0.167, "formation_energy_eV_per_atom": -0.32, "structure_is_by_analogy": true}], "energy_above_that_mixture_meV_per_atom": -107}, "measured": ["Measured: band gap 0 eV (MgCu2 type, metallic, no gap).", "Measured: density 8.06 g/cm³ (Cu2Mg type, X-ray).", "Measured: density 8.089 g/cm³ (X-ray density).", "Measured: formation enthalpy -141.9 kJ/mol."], "structure": {"origin_choice": 2, "cell": {"a": 7.832}, "sites": [["Pu", "8a", 0.125, 0.125, 0.125], ["Al", "16d", 0.5, 0.5, 0.5]], "relaxed_in": "r²SCAN", "before_relaxation": {"source": "a calculated one from the Materials Project", "space_group": "Fd-3m", "origin_choice": 2, "cell": {"a": 7.807}, "sites": [["Pu", "8a", 0.125, 0.125, 0.125], ["Al", "16d", 0.5, 0.5, 0.5]]}}, "notes_on_the_results": {"notes": ["The values with spin–orbit coupling rest on a further run, with no atom moved and the spins started along c. All the others leave it out. With Pa to Cm we haven't tested the coupling's effect on the formation energy, which can differ much between functionals. The coupling's change in the states at the Fermi level is so large that it may come from a sharp peak in the density of states, and is then unreliable.", "Another structure of this formula, one built by analogy with a form of UAl₂, in space group P6_3/mmc, lies 5 meV per atom above the crystal, which counts as a tie, and has nearly the same volume.", "The relaxed crystal is itself among the listed phases, one from the Materials Project, and the Materials Project or the COD lists a sample in its space group."]}, "run_times": {"relaxation_and_ground_state": ["r²SCAN single point, 6 runs (6 atoms, spin-polarised): from 8 s (5×5×5 k-mesh) to 25 s (9×9×9 k-mesh) on 4 vCPUs (AMD EPYC), summing to 90 s.", "r²SCAN single point, 6 runs (spin-polarised): from 13 s (12 atoms, 256 k-points, light settings) to 2.3 min (24 atoms, 210 k-points) on 16 vCPUs (AMD EPYC), summing to 4.7 min.", "r²SCAN relaxation (6 atoms, 7×7×7 k-mesh, spin-polarised, 5 steps): 39 s on 4 vCPUs (AMD EPYC).", "r²SCAN relaxation, 2 runs (spin-polarised, 4 steps): 59 s (12 atoms, 196 k-points) and 3.7 min (24 atoms, 90 k-points) on 16 vCPUs (AMD EPYC).", "r²SCAN single point with band energies (6 atoms, 9×9×9 k-mesh, bands at 72 k-points, spin-polarised): 27 s on 4 vCPUs (AMD EPYC).", "r²SCAN single point with density of states (6 atoms, 6×6×6 k-mesh, 12×12×12 k-mesh for the density of states, spin-polarised): 19 s on 4 vCPUs (AMD EPYC).", "r²SCAN+SOC single point with density of states (6 atoms, 6×6×6 k-mesh, 12×12×12 k-mesh for the density of states): 50 s on 16 vCPUs (AMD EPYC).", "Together these used 2.9 vCPU-hours."]}}